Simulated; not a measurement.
{"formula": "SrSe", "space_group": "Fm-3m", "property": "relaxed structure and formation energy", "method": {"name": "r²SCAN+rVV10", "program": "dft", "known_error": "On compounds with a large volume per atom in our tests, it missed measured formation enthalpies by 0.06 eV per atom and volumes by 1.7% on average. Its competing phases and elements may have used any of our builds. Put on one zero, their energies agreed within 0.13 meV per atom in nine of ten, but about one magnetic run in fifty ended in another state."}, "notes": ["A learned potential took the relaxation's first steps, and DFT finished it. No distortion of lower symmetry was looked for, except any that an order of spins or orbitals brings, so the crystal may be unstable against one.", "The hull is built from a list of measured and predicted phases of these elements, in the same method. Most of those were relaxed by a learned potential and then loosely by DFT, which in a few left the potential's cell as it was.", "The formation energy is relative to fcc Sr (ferromagnetic in r²SCAN+rVV10, unlike the real metal; the moments lower that metal by about 8 meV per Sr atom) and trigonal Se.", "The gap in r²SCAN+rVV10 is typically 20 to 30% too narrow, by our tests."], "values": {"formation_energy_eV_per_atom": -2.388, "energy_above_hull_meV_per_atom": 0, "cohesive_energy_eV_per_atom": 4.71, "band_gap_eV": 2.59, "gap_is_direct": false, "least_direct_gap_eV": 3.18, "density_g_per_cm3": 4.55, "volume_Å3_per_atom": 30.41, "magnetic_order": "none", "dimensions_of_bonding": 3, "is_polar": false, "nearest_neighbours_Å": {"Sr–Se": 3.12}, "neighbours": {"Sr": "6 Se at 3.12 Å [SrSe₆ octahedron]", "Se": "6 Sr at 3.12 Å"}, "lowest_mixture_of_other_formulas": [{"formula": "Sr4Se3", "space_group": "R-3m", "share_of_atoms": 0.7, "formation_energy_eV_per_atom": -2.002, "structure_is_from": "Alexandria"}, {"formula": "SrSe2", "space_group": "I4/mcm", "share_of_atoms": 0.3, "formation_energy_eV_per_atom": -1.585, "structure_is_by_analogy": true}], "energy_above_that_mixture_meV_per_atom": -511}, "measured": ["Measured at an unlisted temperature: a = 6.230 Å (Wyckoff, Crystal Structures, volume 1, 1963; COD 9008729). The relaxed volume is 0.6% larger.", "The measured band gap is 3.81 eV, an indirect gap, at an unstated temperature, from optical properties, on a single crystal, taken here to be of the form with space group Fm-3m (quoted by Haireche et al., Sigma Journal of Engineering and Natural Sciences, 2023).", "The measured least direct gap is 4.47 eV, at an unstated temperature, from optical properties, on a single crystal (quoted by Haireche et al., Sigma Journal of Engineering and Natural Sciences, 2023).", "The measured bulk modulus is 45 GPa (quoted by Varshney et al., Journal of Theoretical and Applied Physics, 2016).", "The measured static permittivity is 8.5, from infrared reflection spectra, on a single crystal (quoted by Petousis et al., Scientific Data, 2017).", "A measured gap includes the effects of vibrations and of spin–orbit coupling, which usually narrow it, and an optical one is lower again by the exciton's binding. Where the gap is indirect, a value that isn't said to be direct or indirect may be the lowest direct gap.", "Measured: band gap 3.81 eV (NaCl type, single crystal, 2 K, indirect, X conduction band to Γ valence band).", "Measured: band gap 3.81 eV (NaCl structure, 2 K, indirect, X-Gamma).", "Measured: cohesive energy 776 kJ/mol, or 4.02 eV per atom (heats of formation).", "Measured: cohesive energy 191 kcal/mol (298 K).", "Measured: cohesive energy 776 kJ/mol (heats of formation).", "Measured: density 4.54 g/cm³.", "Measured: formation enthalpy -385.8 kJ/mol (298 K).", "Measured: formation enthalpy -387 kJ/mol (cubic).", "Measured: smallest direct gap 4.47 eV (NaCl structure, 2 K, at X).", "Measured: smallest direct gap 4.47 eV (NaCl type, single crystal, 2 K, direct gap at X point).", "Measured: volume 30.23 Å³/atom (diffraction)."], "structure": {"cell": {"a": 6.243}, "sites": [["Sr", "4a", 0, 0, 0], ["Se", "4b", 0.5, 0.5, 0.5]], "relaxed_in": "r²SCAN+rVV10", "before_relaxation": {"source": "a measured one from the Crystallography Open Database", "space_group": "Fm-3m", "cell": {"a": 6.23}, "sites": [["Sr", "4a", 0, 0, 0], ["Se", "4b", 0.5, 0.5, 0.5]]}}, "notes_on_the_results": {"notes": ["Through its 6 Se, Sr shares edges with 12 Sr, and corners with 6 Sr (Sr–Se–Sr 180°).", "Learned potentials relaxed some other structures of this formula and put them higher, and DFT didn't calculate them. The nearest is in space group P6_3/mmc, and is estimated to lie about 180 meV per atom higher.", "The relaxed crystal is itself among the listed phases, one from the Materials Project, and the Materials Project or the COD lists a sample in its space group.", "No moments survive from a start with parallel spins.", "The band gap is indirect, from Γ to X. The least direct gap lies at X."]}, "run_times": {"relaxation_and_ground_state": ["r²SCAN+rVV10 single point, 2 runs (2 atoms): 5 s (9×9×9 k-mesh) and 6 s (5×5×5 k-mesh, spin-polarised) on 4 vCPUs (AMD EPYC).", "r²SCAN+rVV10 relaxation (2 atoms, 5×5×5 k-mesh, 4 steps): 6 s on 4 vCPUs (AMD EPYC).", "r²SCAN+rVV10 single point with band energies, 2 runs (2 atoms, 5×5×5 k-mesh): 5 s (bands at 46 k-points) and 5 s (bands at 6 k-points) on 4 vCPUs (AMD EPYC).", "Together these used 1.8 vCPU-minutes."]}}